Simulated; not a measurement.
{"formula": "Na2NpGeTe4", "space_group": "P2/m", "property": "Bader charges", "method": {"name": "r²SCAN+rVV10, with Bader's analysis of the density", "program": "our DFT code", "known_error": "In our tests on over 100 crystals, our DFT code's and VASP's mean charges of an element differed by 0.01 e in the median, and by about 0.3 e at most, in perchlorates, where our DFT code's match a calculation with all the electrons."}, "notes": ["Sites are numbered by element in the order of the structure's list, and are given only where an element's atoms differ by 0.05 e or more.", "A Bader charge is not an oxidation state: in a salt it's usually smaller, and in an alloy it also counts how the atoms share the space.", "Our own script averages the atoms' charges, and gives any maximum of the density on a bond between two like atoms of a non-metal or metalloid to those atoms.", "The values leave out spin–orbit coupling.", "The remaining notes are on the crystal's structure and ground state.", "A partly filled 5f shell has several states in r²SCAN, and a calculation can end in one that is up to 0.1 eV per atom above the lowest, with another gap and another ranking of the magnetic orders.", "The ground state's moments on neptunium are the spins alone, without the orbital moments that spin–orbit coupling brings. The real moments on neptunium, and their order, may be quite different, or they may vanish.", "r²SCAN+rVV10 can choose the wrong magnetic order, or give one to a crystal that really has none."], "caution": "The crystal's structure or ground state is in some doubt; see the notes after the results.", "values": {"mean_charges_e": {"Na": 0.85, "Np": 1.69, "Ge": 0.54, "Te": -0.98}, "charges_of_unlike_sites_e": {"Te1": -1.04, "Te2": -0.93}, "mean_basin_volumes_Å3": {"Na": 10.2, "Np": 22.3, "Ge": 20.3, "Te": 45.3}}, "structure": {"cell": {"a": 7.641, "b": 4.391, "c": 7.681, "beta": 108.69}, "sites": [["Na", "1a", 0, 0, 0], ["Na", "1e", 0.5, 0.5, 0], ["Np", "1f", 0, 0.5, 0.5], ["Ge", "1g", 0.5, 0, 0.5], ["Te", "2m", 0.249, 0, 0.7311], ["Te", "2n", 0.2591, 0.5, 0.2758]], "relaxed_in": "r²SCAN+rVV10", "starting_structure": "a calculated one from the Alexandria database"}, "ground_state": {"method": "r²SCAN+rVV10", "program": "our DFT code", "energy_above_hull_meV_per_atom": 65, "magnetic_order": "antiferromagnetic"}, "notes_on_the_results": {"notes": ["The remaining notes are on the crystal's structure and ground state.", "In r²SCAN+rVV10, a gap as narrow as this crystal's is often half the real one, or less."]}, "run_times": {"this_property": ["Our DFT code, r²SCAN+rVV10 single point with Bader charges (16 atoms, 72 k-points, spin-polarised): 3.5 min on 16 vCPUs (Intel Xeon)."]}}